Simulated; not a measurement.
{"formula": "FeS2", "space_group": "Pa-3", "property": "relaxed structure and formation energy", "method": {"name": "r²SCAN", "program": "dft", "known_error": "On compounds other than oxides and halides in our tests, it missed measured formation enthalpies by 0.06 eV per atom and volumes by 1.6% on average. Its competing phases and elements may have used any of our builds. Put on one zero, their energies agreed within 0.13 meV per atom in nine of ten, but about one magnetic run in fifty ended in another state."}, "notes": ["A learned potential took the relaxation's first steps, and DFT finished it. No distortion of lower symmetry was looked for, except any that an order of spins or orbitals brings, so the crystal may be unstable against one.", "The hull is built from a list of measured and predicted phases of these elements, in the same method. Most of those were relaxed by a learned potential and then loosely by DFT, which in a few left the potential's cell as it was.", "In our tests the cohesive energies of 22 transition metals missed by 0.4 eV per atom on average, and a compound carries its elements' errors in proportion.", "A real form can lie above another if it is made at high pressure or temperature. DFT can also misrank two forms, as r²SCAN puts rutile above anatase, and hcp Co above bcc."], "values": {"formation_energy_eV_per_atom": -0.507, "energy_above_hull_meV_per_atom": 11, "cohesive_energy_eV_per_atom": 4.03, "band_gap_eV": 0.91, "gap_is_direct": false, "least_direct_gap_eV": 0.99, "density_g_per_cm3": 5.05, "volume_Å3_per_atom": 13.14, "magnetic_order": "none", "dimensions_of_bonding": 3, "is_polar": false, "nearest_neighbours_Å": {"S–S": 2.15, "Fe–S": 2.26}, "neighbours": {"Fe": "6 S at 2.26 Å [FeS₆ octahedron, angles 86 to 94°]", "S": "1 S at 2.15 Å and 3 Fe at 2.26 Å"}, "shortest_distances_of_other_pairs_Å": {"Fe–Fe": 3.82}, "lowest_mixture_of_other_formulas": [{"formula": "Fe3S4", "space_group": "Fd-3m", "share_of_atoms": 0.778, "formation_energy_eV_per_atom": -0.545, "structure_is_from": "the Materials Project"}, {"formula": "S", "share_of_atoms": 0.222}], "energy_above_that_mixture_meV_per_atom": -83}, "measured": ["Measured at 295 K: a = 5.418 Å (Zuñiga-Puelles et al., Dalton Transactions, 2019; COD 7700358). The relaxed volume is 0.8% smaller. In the measured cell, the relaxed fractional coordinates put every atom within 0.01 Å of its measured place.", "The measured enthalpy of formation is −0.606 ± 0.021 eV per atom, by drop solution calorimetry, taken here to be of the form with space group Pa-3 (quoted by Subramani et al., Proceedings of the National Academy of Sciences of the United States of America, 2020).", "Measurements find no magnetic order (quoted by Gabold et al., Scientific Reports, 2018).", "The measured bulk modulus is 141.2 GPa, by x-ray diffraction under pressure (Thompson et al., American Mineralogist, 2016).", "The measured isotropic shear modulus is 125.7 GPa (quoted by Schmitt, Treatise on Geophysics, 2015).", "The measured isotropic Poisson's ratio is 0.16 (assessed by Schmitt, Treatise on Geophysics, 2015).", "The measured hardness is 15.7 GPa, a mean Vickers hardness, by microindentation, on polished sections of the mineral (Young, thesis, 1961).", "The measured longitudinal speed of sound is 7.87 km/s, from the elastic moduli and density (assessed by Schmitt, Treatise on Geophysics, 2015).", "The measured transverse speed of sound is 5.01 km/s, from the shear modulus and density (assessed by Schmitt, Treatise on Geophysics, 2015).", "The measured heat capacity is 20.73 J/(K·mol of atoms), at 298.15 K, from a thermochemical table (quoted by the CRC Handbook of Chemistry and Physics, 2000).", "The measured standard entropy is 17.63 J/(K·mol of atoms), at 298.15 K, from a thermochemical table (quoted by the CRC Handbook of Chemistry and Physics, 2000).", "The measured linear thermal expansion is 9.25 × 10⁻⁶/K, from 283 to 338 K, by x-ray diffraction, on a powder of natural crystals (Straumanis et al., American Mineralogist, 1964).", "The measured thermal conductivity of the lattice is 47.8 W/(m K), at room temperature, on a single crystal (quoted by Mukherjee and Subedi, arXiv:2411.04771, 2024).", "The measured highest Raman-active phonon that isn't an LO mode is 430 cm⁻¹, by Raman scattering, on a film (Wang et al., Scientific Reports, 2016).", "The measured static permittivity is 24.11 (quoted by Petousis et al., Scientific Data, 2017).", "The measured electron mobility is 250 cm²/(V s), the highest of several crystals that differ sixfold, at 300 K, by the Hall effect (Zhang et al., Physical Review Materials, 2017).", "The measured isomer shift of its Fe atoms is 0.31 mm/s, against α-iron, at 298 K, by Mössbauer spectroscopy, on a powder (Evans et al., Geochimica et Cosmochimica Acta, 1982).", "The measured quadrupole splitting of its Fe atoms is 0.609 mm/s, at 298 K, by Mössbauer spectroscopy, on a powder (Evans et al., Geochimica et Cosmochimica Acta, 1982).", "The measured elastic constants are C₁₁ = 381.8 GPa, C₁₂ = 31 GPa and C₄₄ = 109.4 GPa, at room temperature, on a single crystal (quoted by Yousefpour and Bhattacharya, arXiv:2612.09144, 2026).", "A measured enthalpy of formation is usually for about 298 K, and from the elements in their standard states. It includes zero-point motion and the heat that the compound and its elements take up from 0 K, which a calculated formation energy leaves out.", "A measured gap includes the effects of vibrations and of spin–orbit coupling, which usually narrow it, and an optical one is lower again by the exciton's binding. Where the gap is indirect, a value that isn't said to be direct or indirect may be the lowest direct gap.", "Measured: cohesive energy 3.92 eV per atom (pyrite).", "Measured: density 5 g/cm³ (298 K).", "Measured: density 5010 kg/m³ (pyrite).", "Measured: formation enthalpy -178.2 kJ/mol (pyrite, 298.15 K).", "Measured: formation enthalpy -178.2 kJ/mol, or -0.6156 eV/atom (pyrite, 298 K).", "Measured: formation enthalpy -178.2 kJ/mol (pyrite, 298 K).", "Measured: volume 13.25 Å³/atom (295 K, diffraction).", "Measured: volume 13.25 Å³/atom (diffraction).", "Measured: volume 13.24 Å³/atom (diffraction)."], "structure": {"cell": {"a": 5.403}, "sites": [["Fe", "4a", 0, 0, 0], ["S", "8c", 0.385, 0.385, 0.385]], "relaxed_in": "r²SCAN", "before_relaxation": {"source": "a measured one from the Crystallography Open Database", "space_group": "Pa-3", "cell": {"a": 5.418}, "sites": [["Fe", "4a", 0, 0, 0], ["S", "8c", 0.3848, 0.3848, 0.3848]]}}, "notes_on_the_results": {"notes": ["Through its 6 S, Fe shares corners with 12 Fe (Fe–S–Fe 116°).", "The formation energy is relative to ferromagnetic bcc Fe and orthorhombic S₈.", "The crystal lies 11 meV per atom above another structure of this formula, a measured one (COD 9013067) in space group Pnnm. That structure has a formation energy of −0.518 eV per atom and 13.5 Å³ per atom, and is listed with 6 atoms in its primitive cell. On its own mesh of k-points, that structure's gap is 1.4 eV in r²SCAN.", "The relaxed crystal is itself among the listed phases, one from the Materials Project, and the Materials Project or the COD lists a sample in its space group.", "This formula's usual form at room temperature is the crystal's own structure, though that isn't the lowest in this calculation.", "No lower state came from starting with parallel or opposed spins.", "The band gap is indirect, from a point near k = (0.45, 0, 0) to Γ. The least direct gap lies at Γ. Here k is in the reciprocal axes of the conventional cell.", "At its size, the gap in r²SCAN is typically 20 to 40% too narrow, by our tests, and can be under half the real one."]}, "run_times": {"relaxation_and_ground_state": ["r²SCAN single point, 11 runs: from 5 s (12 atoms, 256 k-points) to 47 s (24 atoms, 128 k-points, spin-polarised, light settings) on 4 vCPUs, summing to 4.4 min.", "r²SCAN relaxation (12 atoms, 128 k-points, 5 steps): 12 s on 4 vCPUs (Intel Xeon).", "r²SCAN relaxation (24 atoms, 5×5×5 k-mesh, spin-polarised, 6 steps): 50 s on 16 vCPUs (Intel Xeon).", "r²SCAN relaxation (24 atoms, 5×5×5 k-mesh, spin-polarised, 6 steps): 4 s on one H100 GPU.", "r²SCAN single point with band energies, 3 runs (12 atoms, 128 k-points): from 4 s (bands at 7 k-points) to 14 s (bands at 13 k-points) on 4 vCPUs (Intel Xeon), summing to 28 s.", "Together these used 34 vCPU-minutes and 4 s of an H100."]}}